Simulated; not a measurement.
{"formula": "BaIrSnGe", "space_group": "P4/nmm", "property": "Bader charges", "method": {"name": "r²SCAN, with Bader's analysis of the density", "program": "our DFT code", "known_error": "In our tests on over 100 crystals, our DFT code's and VASP's mean charges of an element differed by 0.01 e in the median, and by about 0.3 e at most, in perchlorates, where our DFT code's match a calculation with all the electrons."}, "notes": ["A Bader charge is not an oxidation state: in a salt it's usually smaller, and in an alloy it also counts how the atoms share the space.", "Our own script averages the atoms' charges, and gives any maximum of the density on a bond between two like atoms of a non-metal or metalloid to those atoms.", "Electrons between the atoms, as in an electride, count as an atom's unless the density has a maximum there.", "The values leave out spin–orbit coupling."], "values": {"mean_charges_e": {"Ba": 1.28, "Ir": -0.78, "Sn": -0.46, "Ge": -0.03}, "mean_basin_volumes_Å3": {"Ba": 28.8, "Ir": 21.7, "Sn": 35.8, "Ge": 21.9}}, "structure": {"origin_choice": 2, "cell": {"a": 4.217, "c": 12.179}, "sites": [["Ba", "2c", 0.25, 0.25, 0.2422], ["Ir", "2a", 0.75, 0.25, 0], ["Sn", "2b", 0.75, 0.25, 0.5], ["Ge", "2c", 0.25, 0.25, 0.8952]], "relaxed_in": "r²SCAN", "starting_structure": "a calculated one from the Alexandria database"}, "ground_state": {"method": "r²SCAN", "program": "our DFT code", "energy_above_hull_meV_per_atom": 96, "magnetic_order": "none"}, "run_times": {"this_property": ["Our DFT code, r²SCAN single point with Bader charges (8 atoms, 392 k-points): 28 s on 4 vCPUs (AMD EPYC)."]}}